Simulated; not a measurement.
{"material": "amorphous Sn₀.₇La₀.₃O₁.₈₅ on GaN", "family": "amorphous insulators on GaN and silicon carbide", "design": {"channel": "GaN", "host": "Sn", "guest": "La", "share": 0.3, "nitrogen": 0}, "what": "one periodic stack of amorphous Sn₀.₇La₀.₃O₁.₈₅ and GaN(0001), with two interfaces", "formula": "Ga120La12Sn28H18N120O83", "method": "Quenched from the melt with the learned potential PET-MAD, and partly relaxed in r²SCAN with the channel's inner planes held. The barriers use this stack's line-up, HSE06 edges for the channel, and dielectric-dependent PBE0 edges for the vibrating glass. The channel is two mirrored halves, whose backs are capped with hydrogen and face each other across a gap.", "check_against_measurements": {"summary": "Barriers for holes were compared with 18 photoemission values from three groups, mostly of simple oxides on GaN. A change of insulator within one group's values was 0.63 eV off, against 1.03 eV for predicting no change, but among the metal oxides alone it was hardly better than predicting no change. Barriers for electrons failed the same check (1.6 eV off, no better than no change), and oxynitrides, the interface's own dipole and the other properties are unchecked.", "properties": {"barrier for holes": {"bar": "missed, with an error in a change of 0.63 eV, where 0.5 was allowed and predicting no change gives 1.03", "least_change_taken_as_resolved": "0.65 eV"}}, "failed": {"barrier for electrons": "an error in a change of 1.63 eV, against a bar of 0.50 and 1.60 for predicting no change"}}, "known_limit": "Against 12 measured cases on GaN and SiC, ten of this method's conduction edges were within about 0.8 eV, as often high as low. MgO's was about 3 eV too low, and that of an oxide of Al and Ti 1.5 eV too high. So a change in the barrier for electrons between insulators was no better than predicting none.", "caveats": ["By our own rule, a cell is partly crystallised if its cations' strongest Bragg peak is over half a perfect crystal's. Glassy ones have 0.15 to 0.4 of it, and some lie between.", "The hybrid's gaps of these glasses can miss those of real films by about 2 eV either way. Silica's is 9.9 eV against a measured 8.9 (Afanas'ev and Stesmans, 2000), and MgO's barriers on GaN are 2.3 eV for holes and 0.1 for electrons, against a measured 1.2 and 2.8 (Supardan and colleagues, 2019)."], "quench_ps": 13.8, "partly_crystallised": false, "strongest_bragg_peak_of_the_cations": 0.2, "barriers_ev": {"electrons": -0.347, "holes": 1.037}, "r2scan_gap_at_one_k_point_ev": 2.054, "largest_force_left_ev_angstrom": 0.081, "structure_from_learned_potential": {"lattice_angstrom": [[9.567, 5.524, 0.0], [-9.567, 5.524, 0.0], [0.0, 0.0, 46.967]], "sites_fractional": [["Ga", 0.9964, 0.4923, 0.5974], ["Ga", 0.1641, 0.8269, 0.5965], ["Ga", 0.0009, 0.9999, 0.5983], ["Ga", 0.169, 0.3344, 0.5983], ["Ga", 0.3314, 0.6655, 0.597], ["Ga", 0.3354, 0.1625, 0.5972], ["Ga", 0.4968, 0.4961, 0.5965], ["Ga", 0.6691, 0.8294, 0.5966], ["Ga", 0.497, 0.9942, 0.5967], ["Ga", 0.6664, 0.3306, 0.5965], ["Ga", 0.8354, 0.6614, 0.5951], ["Ga", 0.8302, 0.1595, 0.5962], ["N", 0.1634, 0.6606, 0.5832], ["N", 0.3302, 0.9936, 0.5831], ["N", 0.1688, 0.1665, 0.5847], ["N", 0.3321, 0.4999, 0.5834], ["N", 0.5016, 0.8298, 0.584], ["N", 0.4987, 0.3309, 0.5832], ["N", 0.6672, 0.6619, 0.5834], ["N", 0.834, 0.9955, 0.5831], ["N", 0.6639, 0.1608, 0.5833], ["N", 0.8327, 0.4951, 0.5825], ["N", 0.0003, 0.8329, 0.5839], ["N", 0.9993, 0.3265, 0.5837], ["Ga", 0.1661, 0.6656, 0.5421], ["Ga", 0.3329, 0.9993, 0.5419], ["Ga", 0.167, 0.167, 0.5428], ["Ga", 0.3328, 0.4998, 0.5421], ["Ga", 0.5003, 0.8329, 0.5422], ["Ga", 0.4998, 0.3331, 0.542], ["Ga", 0.6665, 0.6659, 0.5419], ["Ga", 0.8338, 0.9995, 0.5419], ["Ga", 0.6664, 0.1659, 0.542], ["Ga", 0.8334, 0.499, 0.5416], ["Ga", 0.0004, 0.834, 0.5422], ["Ga", 0.0004, 0.3326, 0.5423], ["N", 0.0, 0.5, 0.5285], ["N", 0.1667, 0.8333, 0.5285], ["N", 0.0, 0.0, 0.5285], ["N", 0.1667, 0.3333, 0.5285], ["N", 0.3333, 0.6667, 0.5285], ["N", 0.3333, 0.1667, 0.5285], ["N", 0.5, 0.5, 0.5285], ["N", 0.6667, 0.8333, 0.5285], ["N", 0.5, 0.0, 0.5285], ["N", 0.6667, 0.3333, 0.5285], ["N", 0.8333, 0.6667, 0.5285], ["N", 0.8333, 0.1667, 0.5285], ["Ga", 0.0, 0.5, 0.4868], ["Ga", 0.1667, 0.8333, 0.4868], ["Ga", 0.0, 0.0, 0.4868], ["Ga", 0.1667, 0.3333, 0.4868], ["Ga", 0.3333, 0.6667, 0.4868], ["Ga", 0.3333, 0.1667, 0.4868], ["Ga", 0.5, 0.5, 0.4868], ["Ga", 0.6667, 0.8333, 0.4868], ["Ga", 0.5, 0.0, 0.4868], ["Ga", 0.6667, 0.3333, 0.4868], ["Ga", 0.8333, 0.6667, 0.4868], ["Ga", 0.8333, 0.1667, 0.4868], ["N", 0.1667, 0.6667, 0.4732], ["N", 0.3333, 1.0, 0.4732], ["N", 0.1667, 0.1667, 0.4732], ["N", 0.3333, 0.5, 0.4732], ["N", 0.5, 0.8333, 0.4732], ["N", 0.5, 0.3333, 0.4732], ["N", 0.6667, 0.6667, 0.4732], ["N", 0.8333, 1.0, 0.4732], ["N", 0.6667, 0.1667, 0.4732], ["N", 0.8333, 0.5, 0.4732], ["N", 0.0, 0.8333, 0.4732], ["N", 1.0, 0.3333, 0.4732], ["Ga", 0.1667, 0.6667, 0.4315], ["Ga", 0.3333, 1.0, 0.4315], ["Ga", 0.1667, 0.1667, 0.4315], ["Ga", 0.3333, 0.5, 0.4315], ["Ga", 0.5, 0.8333, 0.4315], ["Ga", 0.5, 0.3333, 0.4315], ["Ga", 0.6667, 0.6667, 0.4315], ["Ga", 0.8333, 1.0, 0.4315], ["Ga", 0.6667, 0.1667, 0.4315], ["Ga", 0.8333, 0.5, 0.4315], ["Ga", 0.0, 0.8333, 0.4315], ["Ga", 1.0, 0.3333, 0.4315], ["N", 0.0, 0.5, 0.4179], ["N", 0.1667, 0.8333, 0.4179], ["N", 0.0, 0.0, 0.4179], ["N", 0.1667, 0.3333, 0.4179], ["N", 0.3333, 0.6667, 0.4179], ["N", 0.3333, 0.1667, 0.4179], ["N", 0.5, 0.5, 0.4179], ["N", 0.6667, 0.8333, 0.4179], ["N", 0.5, 0.0, 0.4179], ["N", 0.6667, 0.3333, 0.4179], ["N", 0.8333, 0.6667, 0.4179], ["N", 0.8333, 0.1667, 0.4179], ["Ga", 0.0, 0.5, 0.3762], ["Ga", 0.1667, 0.8333, 0.3762], ["Ga", 0.0, 0.0, 0.3762], ["Ga", 0.1667, 0.3333, 0.3762], ["Ga", 0.3333, 0.6667, 0.3762], ["Ga", 0.3333, 0.1667, 0.3762], ["Ga", 0.5, 0.5, 0.3762], ["Ga", 0.6667, 0.8333, 0.3762], ["Ga", 0.5, 0.0, 0.3762], ["Ga", 0.6667, 0.3333, 0.3762], ["Ga", 0.8333, 0.6667, 0.3762], ["Ga", 0.8333, 0.1667, 0.3762], ["N", 0.1667, 0.6667, 0.3626], ["N", 0.3333, 1.0, 0.3626], ["N", 0.1667, 0.1667, 0.3626], ["N", 0.3333, 0.5, 0.3626], ["N", 0.5, 0.8333, 0.3626], ["N", 0.5, 0.3333, 0.3626], ["N", 0.6667, 0.6667, 0.3626], ["N", 0.8333, 1.0, 0.3626], ["N", 0.6667, 0.1667, 0.3626], ["N", 0.8333, 0.5, 0.3626], ["N", 0.0, 0.8333, 0.3626], ["N", 1.0, 0.3333, 0.3626], ["H", 0.3333, 1.0, 0.3409], ["H", 0.1667, 0.1667, 0.3409], ["H", 0.3333, 0.5, 0.3409], ["H", 0.5, 0.8333, 0.3409], ["H", 0.6667, 0.6667, 0.3409], ["H", 0.6667, 0.1667, 0.3409], ["H", 0.8333, 0.5, 0.3409], ["H", 0.0, 0.8333, 0.3409], ["H", 1.0, 0.3333, 0.3409], ["Ga", 0.0027, 0.5014, 0.9991], ["Ga", 0.1677, 0.8335, 0.0014], ["Ga", 0.0028, 0.0035, 0.9966], ["Ga", 0.1631, 0.3314, 1.0], ["Ga", 0.3334, 0.6627, 0.0001], ["Ga", 0.3329, 0.1675, 0.0017], ["Ga", 0.5029, 0.4966, 0.0026], ["Ga", 0.6619, 0.8242, 0.9962], ["Ga", 0.4983, 0.998, 0.0014], ["Ga", 0.6647, 0.3295, 0.0037], ["Ga", 0.8358, 0.6681, 0.9996], ["Ga", 0.8327, 0.1685, 0.0012], ["N", 0.1691, 0.6671, 0.0139], ["N", 0.333, 0.0003, 0.0145], ["N", 0.1644, 0.1658, 0.0137], ["N", 0.3331, 0.4966, 0.0136], ["N", 0.5006, 0.8306, 0.0127], ["N", 0.4982, 0.3297, 0.0158], ["N", 0.6691, 0.667, 0.014], ["N", 0.8304, 0.9957, 0.0108], ["N", 0.6642, 0.1625, 0.0153], ["N", 0.835, 0.5, 0.0135], ["N", 0.0012, 0.8368, 0.0126], ["N", 0.0002, 0.3351, 0.0142], ["Ga", 0.167, 0.6664, 0.0553], ["Ga", 0.3335, 0.0002, 0.0557], ["Ga", 0.1655, 0.1662, 0.055], ["Ga", 0.3328, 0.4993, 0.0553], ["Ga", 0.5009, 0.8327, 0.0547], ["Ga", 0.4994, 0.3327, 0.0565], ["Ga", 0.6677, 0.6678, 0.0552], ["Ga", 0.8329, 0.9984, 0.0538], ["Ga", 0.6665, 0.1658, 0.0562], ["Ga", 0.8346, 0.5009, 0.0552], ["Ga", 0.0001, 0.8345, 0.0546], ["Ga", 0.0003, 0.3341, 0.0553], ["N", 0.0, 0.5, 0.0689], ["N", 0.1667, 0.8333, 0.0689], ["N", 0.0, 0.0, 0.0689], ["N", 0.1667, 0.3333, 0.0689], ["N", 0.3333, 0.6667, 0.0689], ["N", 0.3333, 0.1667, 0.0689], ["N", 0.5, 0.5, 0.0689], ["N", 0.6667, 0.8333, 0.0689], ["N", 0.5, 0.0, 0.0689], ["N", 0.6667, 0.3333, 0.0689], ["N", 0.8333, 0.6667, 0.0689], ["N", 0.8333, 0.1667, 0.0689], ["Ga", 0.0, 0.5, 0.1106], ["Ga", 0.1667, 0.8333, 0.1106], ["Ga", 0.0, 0.0, 0.1106], ["Ga", 0.1667, 0.3333, 0.1106], ["Ga", 0.3333, 0.6667, 0.1106], ["Ga", 0.3333, 0.1667, 0.1106], ["Ga", 0.5, 0.5, 0.1106], ["Ga", 0.6667, 0.8333, 0.1106], ["Ga", 0.5, 0.0, 0.1106], ["Ga", 0.6667, 0.3333, 0.1106], ["Ga", 0.8333, 0.6667, 0.1106], ["Ga", 0.8333, 0.1667, 0.1106], ["N", 0.1667, 0.6667, 0.1242], ["N", 0.3333, 1.0, 0.1242], ["N", 0.1667, 0.1667, 0.1242], ["N", 0.3333, 0.5, 0.1242], ["N", 0.5, 0.8333, 0.1242], ["N", 0.5, 0.3333, 0.1242], ["N", 0.6667, 0.6667, 0.1242], ["N", 0.8333, 1.0, 0.1242], ["N", 0.6667, 0.1667, 0.1242], ["N", 0.8333, 0.5, 0.1242], ["N", 0.0, 0.8333, 0.1242], ["N", 1.0, 0.3333, 0.1242], ["Ga", 0.1667, 0.6667, 0.1659], ["Ga", 0.3333, 1.0, 0.1659], ["Ga", 0.1667, 0.1667, 0.1659], ["Ga", 0.3333, 0.5, 0.1659], ["Ga", 0.5, 0.8333, 0.1659], ["Ga", 0.5, 0.3333, 0.1659], ["Ga", 0.6667, 0.6667, 0.1659], ["Ga", 0.8333, 1.0, 0.1659], ["Ga", 0.6667, 0.1667, 0.1659], ["Ga", 0.8333, 0.5, 0.1659], ["Ga", 0.0, 0.8333, 0.1659], ["Ga", 1.0, 0.3333, 0.1659], ["N", 0.0, 0.5, 0.1795], ["N", 0.1667, 0.8333, 0.1795], ["N", 0.0, 0.0, 0.1795], ["N", 0.1667, 0.3333, 0.1795], ["N", 0.3333, 0.6667, 0.1795], ["N", 0.3333, 0.1667, 0.1795], ["N", 0.5, 0.5, 0.1795], ["N", 0.6667, 0.8333, 0.1795], ["N", 0.5, 0.0, 0.1795], ["N", 0.6667, 0.3333, 0.1795], ["N", 0.8333, 0.6667, 0.1795], ["N", 0.8333, 0.1667, 0.1795], ["Ga", 0.0, 0.5, 0.2212], ["Ga", 0.1667, 0.8333, 0.2212], ["Ga", 0.0, 0.0, 0.2212], ["Ga", 0.1667, 0.3333, 0.2212], ["Ga", 0.3333, 0.6667, 0.2212], ["Ga", 0.3333, 0.1667, 0.2212], ["Ga", 0.5, 0.5, 0.2212], ["Ga", 0.6667, 0.8333, 0.2212], ["Ga", 0.5, 0.0, 0.2212], ["Ga", 0.6667, 0.3333, 0.2212], ["Ga", 0.8333, 0.6667, 0.2212], ["Ga", 0.8333, 0.1667, 0.2212], ["N", 0.1667, 0.6667, 0.2348], ["N", 0.3333, 1.0, 0.2348], ["N", 0.1667, 0.1667, 0.2348], ["N", 0.3333, 0.5, 0.2348], ["N", 0.5, 0.8333, 0.2348], ["N", 0.5, 0.3333, 0.2348], ["N", 0.6667, 0.6667, 0.2348], ["N", 0.8333, 1.0, 0.2348], ["N", 0.6667, 0.1667, 0.2348], ["N", 0.8333, 0.5, 0.2348], ["N", 0.0, 0.8333, 0.2348], ["N", 1.0, 0.3333, 0.2348], ["H", 0.3333, 1.0, 0.2565], ["H", 0.1667, 0.1667, 0.2565], ["H", 0.3333, 0.5, 0.2565], ["H", 0.5, 0.8333, 0.2565], ["H", 0.6667, 0.6667, 0.2565], ["H", 0.6667, 0.1667, 0.2565], ["H", 0.8333, 0.5, 0.2565], ["H", 0.0, 0.8333, 0.2565], ["H", 1.0, 0.3333, 0.2565], ["O", 0.0499, 0.0277, 0.7615], ["O", 0.8434, 0.6695, 0.9603], ["O", 0.1623, 0.8519, 0.6883], ["O", 0.3303, 0.6817, 0.6366], ["Sn", 0.3319, 0.341, 0.8216], ["O", 0.4444, 0.699, 0.9072], ["Sn", 0.9968, 0.7121, 0.8116], ["Sn", 0.6742, 0.6437, 0.6566], ["O", 0.8987, 0.3897, 0.7366], ["O", 0.1372, 0.3152, 0.9611], ["O", 0.4952, 0.5289, 0.8022], ["O", 0.9753, 0.4702, 0.6354], ["O", 0.7106, 0.8347, 0.8155], ["O", 0.1105, 0.5594, 0.9051], ["Sn", 0.5239, 0.1739, 0.6575], ["O", 0.0793, 0.7017, 0.8489], ["Sn", 0.9893, 0.7297, 0.6656], ["Sn", 0.9383, 0.3117, 0.66], ["O", 0.1144, 0.3525, 0.7413], ["O", 0.1978, 0.172, 0.8502], ["O", 0.5049, 0.139, 0.9136], ["O", 0.859, 0.8056, 0.6788], ["O", 0.1695, 0.6693, 0.7435], ["La", 0.282, 0.5413, 0.8745], ["Sn", 0.181, 0.1953, 0.9361], ["O", 0.461, 0.2684, 0.8095], ["O", 0.6741, 0.2038, 0.7975], ["Sn", 0.4886, 0.702, 0.8101], ["La", 0.0871, 0.4349, 0.7899], ["Sn", 0.9102, 0.9453, 0.7927], ["O", 0.2049, 0.2889, 0.7879], ["O", 0.4457, 0.0186, 0.6881], ["O", 0.8266, 0.1364, 0.6356], ["Sn", 0.5094, 0.4725, 0.716], ["O", 0.1857, 0.3555, 0.6379], ["O", 0.5208, 0.4843, 0.964], ["Sn", 0.0894, 0.5046, 0.7193], ["O", 0.719, 0.8718, 0.8764], ["O", 0.1506, 0.7979, 0.6359], ["La", 0.5281, 0.9222, 0.8836], ["Sn", 0.0373, 0.2081, 0.8572], ["O", 0.8256, 0.2061, 0.9636], ["O", 0.511, 0.6287, 0.7376], ["O", 0.4056, 0.3038, 0.7434], ["O", 0.4955, 0.0145, 0.962], ["O", 0.9171, 0.1081, 0.8223], ["O", 0.1987, 0.0952, 0.7165], ["O", 0.6975, 0.9404, 0.6947], ["La", 0.8853, 0.4934, 0.8685], ["O", 0.3318, 0.6436, 0.9603], ["O", 0.6401, 0.7837, 0.9571], ["O", 0.348, 0.1519, 0.6361], ["O", 0.726, 0.0694, 0.9145], ["Sn", 0.7984, 0.7834, 0.8531], ["O", 0.4316, 0.7275, 0.8481], ["La", 0.462, 0.3134, 0.8881], ["O", 0.6519, 0.3433, 0.8573], ["Sn", 0.7613, 0.4195, 0.7113], ["Sn", 0.5515, 0.1772, 0.8324], ["O", 0.1938, 0.8398, 0.962], ["O", 0.4756, 0.9855, 0.6362], ["O", 0.9855, 0.8943, 0.8284], ["Sn", 0.3416, 0.8203, 0.7686], ["O", 0.6656, 0.322, 0.6349], ["O", 0.1701, 0.8153, 0.7878], ["O", 0.92, 0.5084, 0.8021], ["Sn", 0.3176, 0.8422, 0.6637], ["O", 0.8029, 0.0304, 0.7722], ["O", 0.3174, 0.1591, 0.9622], ["O", 0.7698, 0.2755, 0.6842], ["O", 0.6408, 0.3182, 0.9645], ["O", 0.0148, 0.0219, 0.9568], ["O", 0.3359, 0.708, 0.6911], ["O", 0.9211, 0.804, 0.887], ["O", 0.617, 0.2234, 0.7311], ["O", 0.3171, 0.9751, 0.7491], ["O", 0.4925, 0.5165, 0.6354], ["O", 0.6642, 0.506, 0.6863], ["Sn", 0.1942, 0.2239, 0.7482], ["O", 0.7918, 0.6191, 0.834], ["La", 0.6751, 0.4642, 0.7897], ["O", 0.2872, 0.8506, 0.9108], ["O", 0.6161, 0.5466, 0.912], ["La", 0.9797, 0.3313, 0.9256], ["La", 0.0747, 0.8409, 0.7395], ["O", 0.7811, 0.3896, 0.9172], ["Sn", 0.3239, 0.5335, 0.6628], ["O", 0.0298, 0.5251, 0.9604], ["La", 0.7552, 0.1218, 0.7293], ["Sn", 0.5234, 0.7757, 0.7118], ["Sn", 0.7093, 0.0438, 0.8082], ["La", 0.1606, 0.9323, 0.8686], ["O", 0.1155, 0.4586, 0.6807], ["O", 0.3253, 0.4042, 0.6932], ["O", 0.511, 0.8989, 0.7402], ["Sn", 0.4754, 0.5959, 0.9372], ["O", 0.4203, 0.4441, 0.8576], ["O", 0.9616, 0.161, 0.6835], ["O", 0.9689, 0.3333, 0.8713], ["O", 0.9511, 0.5886, 0.6979], ["O", 0.6499, 0.0697, 0.8461], ["O", 0.3941, 0.0531, 0.8571], ["Sn", 0.1929, 0.6819, 0.9386], ["La", 0.8272, 0.9084, 0.922], ["Sn", 0.4124, 0.1307, 0.7222], ["O", 0.5302, 0.652, 0.6808], ["O", 0.4558, 0.257, 0.6881], ["Sn", 0.7091, 0.4956, 0.942], ["O", 0.0083, 0.012, 0.6377], ["O", 0.0319, 0.1567, 0.9023], ["Sn", 0.8383, 0.979, 0.662], ["O", 0.1713, 0.3927, 0.8332], ["O", 0.684, 0.4978, 0.7403], ["O", 0.3191, 0.393, 0.9168], ["O", 0.8932, 0.7561, 0.7789], ["O", 0.3072, 0.6362, 0.7876], ["La", 0.2036, 0.1798, 0.669], ["O", 0.6991, 0.8231, 0.6357], ["Sn", 0.334, 0.0128, 0.9381], ["O", 0.8354, 0.6449, 0.635], ["O", 0.5084, 0.8906, 0.7972], ["O", 0.2388, 0.0852, 0.9104], ["Sn", 0.6613, 0.1728, 0.9396]]}, "structure_after_r2scan": {"lattice_angstrom": [[9.567, 5.524, 0.0], [-9.567, 5.524, 0.0], [0.0, 0.0, 46.967]], "sites_fractional": [["Ga", 0.9971, 0.4943, 0.5972], ["Ga", 0.1641, 0.828, 0.5964], ["Ga", 0.0011, 0.0008, 0.5986], ["Ga", 0.1684, 0.3354, 0.5984], ["Ga", 0.3316, 0.6674, 0.5975], ["Ga", 0.3351, 0.1635, 0.5973], ["Ga", 0.4966, 0.4977, 0.5966], ["Ga", 0.6691, 0.8316, 0.5964], ["Ga", 0.4971, 0.9958, 0.5968], ["Ga", 0.6668, 0.3322, 0.5964], ["Ga", 0.8352, 0.663, 0.5953], ["Ga", 0.8309, 0.1616, 0.5963], ["N", 0.1643, 0.6623, 0.5833], ["N", 0.3305, 0.995, 0.5832], ["N", 0.1685, 0.1674, 0.5849], ["N", 0.3318, 0.5013, 0.5836], ["N", 0.5014, 0.8314, 0.584], ["N", 0.4986, 0.3325, 0.5834], ["N", 0.6671, 0.6636, 0.5835], ["N", 0.8348, 0.9975, 0.5833], ["N", 0.6643, 0.1622, 0.5835], ["N", 0.8331, 0.4973, 0.5826], ["N", 0.0003, 0.8341, 0.584], ["N", 0.9995, 0.3281, 0.5837], ["Ga", 0.1663, 0.6658, 0.5421], ["Ga", 0.333, 0.9995, 0.5419], ["Ga", 0.1669, 0.1671, 0.5429], ["Ga", 0.3327, 0.5001, 0.5422], ["Ga", 0.5001, 0.8331, 0.5422], ["Ga", 0.4997, 0.3333, 0.5421], ["Ga", 0.6666, 0.6661, 0.5419], ["Ga", 0.8341, 0.9999, 0.542], ["Ga", 0.6664, 0.1661, 0.542], ["Ga", 0.8335, 0.4994, 0.5417], ["Ga", 0.0004, 0.8342, 0.5422], ["Ga", 0.0004, 0.3329, 0.5423], ["N", 0.0, 0.5, 0.5285], ["N", 0.1667, 0.8333, 0.5285], ["N", 0.0, 0.0, 0.5285], ["N", 0.1667, 0.3333, 0.5285], ["N", 0.3333, 0.6667, 0.5285], ["N", 0.3333, 0.1667, 0.5285], ["N", 0.5, 0.5, 0.5285], ["N", 0.6667, 0.8333, 0.5285], ["N", 0.5, 0.0, 0.5285], ["N", 0.6667, 0.3333, 0.5285], ["N", 0.8333, 0.6667, 0.5285], ["N", 0.8333, 0.1667, 0.5285], ["Ga", 0.0, 0.5, 0.4868], ["Ga", 0.1667, 0.8333, 0.4868], ["Ga", 0.0, 0.0, 0.4868], ["Ga", 0.1667, 0.3333, 0.4868], ["Ga", 0.3333, 0.6667, 0.4868], ["Ga", 0.3333, 0.1667, 0.4868], ["Ga", 0.5, 0.5, 0.4868], ["Ga", 0.6667, 0.8333, 0.4868], ["Ga", 0.5, 0.0, 0.4868], ["Ga", 0.6667, 0.3333, 0.4868], ["Ga", 0.8333, 0.6667, 0.4868], ["Ga", 0.8333, 0.1667, 0.4868], ["N", 0.1667, 0.6667, 0.4732], ["N", 0.3333, 1.0, 0.4732], ["N", 0.1667, 0.1667, 0.4732], ["N", 0.3333, 0.5, 0.4732], ["N", 0.5, 0.8333, 0.4732], ["N", 0.5, 0.3333, 0.4732], ["N", 0.6667, 0.6667, 0.4732], ["N", 0.8333, 1.0, 0.4732], ["N", 0.6667, 0.1667, 0.4732], ["N", 0.8333, 0.5, 0.4732], ["N", 0.0, 0.8333, 0.4732], ["N", 1.0, 0.3333, 0.4732], ["Ga", 0.1667, 0.6667, 0.4315], ["Ga", 0.3333, 1.0, 0.4315], ["Ga", 0.1667, 0.1667, 0.4315], ["Ga", 0.3333, 0.5, 0.4315], ["Ga", 0.5, 0.8333, 0.4315], ["Ga", 0.5, 0.3333, 0.4315], ["Ga", 0.6667, 0.6667, 0.4315], ["Ga", 0.8333, 1.0, 0.4315], ["Ga", 0.6667, 0.1667, 0.4315], ["Ga", 0.8333, 0.5, 0.4315], ["Ga", 0.0, 0.8333, 0.4315], ["Ga", 1.0, 0.3333, 0.4315], ["N", 0.0, 0.5, 0.4179], ["N", 0.1667, 0.8333, 0.4179], ["N", 0.0, 0.0, 0.4179], ["N", 0.1667, 0.3333, 0.4179], ["N", 0.3333, 0.6667, 0.4179], ["N", 0.3333, 0.1667, 0.4179], ["N", 0.5, 0.5, 0.4179], ["N", 0.6667, 0.8333, 0.4179], ["N", 0.5, 0.0, 0.4179], ["N", 0.6667, 0.3333, 0.4179], ["N", 0.8333, 0.6667, 0.4179], ["N", 0.8333, 0.1667, 0.4179], ["Ga", 0.0, 0.5, 0.3762], ["Ga", 0.1667, 0.8333, 0.3762], ["Ga", 0.0, 0.0, 0.3762], ["Ga", 0.1667, 0.3333, 0.3762], ["Ga", 0.3333, 0.6667, 0.3762], ["Ga", 0.3333, 0.1667, 0.3762], ["Ga", 0.5, 0.5, 0.3762], ["Ga", 0.6667, 0.8333, 0.3762], ["Ga", 0.5, 0.0, 0.3762], ["Ga", 0.6667, 0.3333, 0.3762], ["Ga", 0.8333, 0.6667, 0.3762], ["Ga", 0.8333, 0.1667, 0.3762], ["N", 0.1667, 0.6667, 0.3626], ["N", 0.3333, 1.0, 0.3626], ["N", 0.1667, 0.1667, 0.3626], ["N", 0.3333, 0.5, 0.3626], ["N", 0.5, 0.8333, 0.3626], ["N", 0.5, 0.3333, 0.3626], ["N", 0.6667, 0.6667, 0.3626], ["N", 0.8333, 1.0, 0.3626], ["N", 0.6667, 0.1667, 0.3626], ["N", 0.8333, 0.5, 0.3626], ["N", 0.0, 0.8333, 0.3626], ["N", 1.0, 0.3333, 0.3626], ["H", 0.3333, 1.0, 0.3409], ["H", 0.1667, 0.1667, 0.3409], ["H", 0.3333, 0.5, 0.3409], ["H", 0.5, 0.8333, 0.3409], ["H", 0.6667, 0.6667, 0.3409], ["H", 0.6667, 0.1667, 0.3409], ["H", 0.8333, 0.5, 0.3409], ["H", 0.0, 0.8333, 0.3409], ["H", 1.0, 0.3333, 0.3409], ["Ga", 0.0038, 0.5054, 0.9992], ["Ga", 0.1687, 0.8377, 0.0015], ["Ga", 0.0031, 0.0071, 0.9966], ["Ga", 0.1635, 0.3346, 0.0003], ["Ga", 0.3339, 0.6663, 0.0001], ["Ga", 0.3332, 0.1711, 0.0018], ["Ga", 0.5031, 0.5, 0.0026], ["Ga", 0.6629, 0.8278, 0.9964], ["Ga", 0.4992, 0.0018, 0.0013], ["Ga", 0.6654, 0.3331, 0.004], ["Ga", 0.8366, 0.6717, 0.9998], ["Ga", 0.8338, 0.1731, 0.0011], ["N", 0.1704, 0.6714, 0.014], ["N", 0.3342, 0.0042, 0.0145], ["N", 0.1646, 0.1687, 0.0139], ["N", 0.3337, 0.5002, 0.0136], ["N", 0.5013, 0.8342, 0.0126], ["N", 0.4986, 0.3334, 0.0159], ["N", 0.6697, 0.6701, 0.0141], ["N", 0.8313, 0.9999, 0.0108], ["N", 0.665, 0.1659, 0.0153], ["N", 0.8361, 0.5035, 0.0136], ["N", 0.0021, 0.8403, 0.0126], ["N", 0.0011, 0.3389, 0.0144], ["Ga", 0.1672, 0.667, 0.0553], ["Ga", 0.3336, 0.0007, 0.0557], ["Ga", 0.1655, 0.1665, 0.0551], ["Ga", 0.3328, 0.4997, 0.0552], ["Ga", 0.5009, 0.8333, 0.0546], ["Ga", 0.4992, 0.3331, 0.0565], ["Ga", 0.6678, 0.6681, 0.0552], ["Ga", 0.8329, 0.999, 0.0537], ["Ga", 0.6665, 0.1661, 0.0561], ["Ga", 0.8349, 0.5014, 0.0552], ["Ga", 0.0001, 0.835, 0.0546], ["Ga", 0.0004, 0.3345, 0.0554], ["N", 0.0, 0.5, 0.0689], ["N", 0.1667, 0.8333, 0.0689], ["N", 0.0, 0.0, 0.0689], ["N", 0.1667, 0.3333, 0.0689], ["N", 0.3333, 0.6667, 0.0689], ["N", 0.3333, 0.1667, 0.0689], ["N", 0.5, 0.5, 0.0689], ["N", 0.6667, 0.8333, 0.0689], ["N", 0.5, 0.0, 0.0689], ["N", 0.6667, 0.3333, 0.0689], ["N", 0.8333, 0.6667, 0.0689], ["N", 0.8333, 0.1667, 0.0689], ["Ga", 0.0, 0.5, 0.1106], ["Ga", 0.1667, 0.8333, 0.1106], ["Ga", 0.0, 0.0, 0.1106], ["Ga", 0.1667, 0.3333, 0.1106], ["Ga", 0.3333, 0.6667, 0.1106], ["Ga", 0.3333, 0.1667, 0.1106], ["Ga", 0.5, 0.5, 0.1106], ["Ga", 0.6667, 0.8333, 0.1106], ["Ga", 0.5, 0.0, 0.1106], ["Ga", 0.6667, 0.3333, 0.1106], ["Ga", 0.8333, 0.6667, 0.1106], ["Ga", 0.8333, 0.1667, 0.1106], ["N", 0.1667, 0.6667, 0.1242], ["N", 0.3333, 1.0, 0.1242], ["N", 0.1667, 0.1667, 0.1242], ["N", 0.3333, 0.5, 0.1242], ["N", 0.5, 0.8333, 0.1242], ["N", 0.5, 0.3333, 0.1242], ["N", 0.6667, 0.6667, 0.1242], ["N", 0.8333, 1.0, 0.1242], ["N", 0.6667, 0.1667, 0.1242], ["N", 0.8333, 0.5, 0.1242], ["N", 0.0, 0.8333, 0.1242], ["N", 1.0, 0.3333, 0.1242], ["Ga", 0.1667, 0.6667, 0.1659], ["Ga", 0.3333, 1.0, 0.1659], ["Ga", 0.1667, 0.1667, 0.1659], ["Ga", 0.3333, 0.5, 0.1659], ["Ga", 0.5, 0.8333, 0.1659], ["Ga", 0.5, 0.3333, 0.1659], ["Ga", 0.6667, 0.6667, 0.1659], ["Ga", 0.8333, 1.0, 0.1659], ["Ga", 0.6667, 0.1667, 0.1659], ["Ga", 0.8333, 0.5, 0.1659], ["Ga", 0.0, 0.8333, 0.1659], ["Ga", 1.0, 0.3333, 0.1659], ["N", 0.0, 0.5, 0.1795], ["N", 0.1667, 0.8333, 0.1795], ["N", 0.0, 0.0, 0.1795], ["N", 0.1667, 0.3333, 0.1795], ["N", 0.3333, 0.6667, 0.1795], ["N", 0.3333, 0.1667, 0.1795], ["N", 0.5, 0.5, 0.1795], ["N", 0.6667, 0.8333, 0.1795], ["N", 0.5, 0.0, 0.1795], ["N", 0.6667, 0.3333, 0.1795], ["N", 0.8333, 0.6667, 0.1795], ["N", 0.8333, 0.1667, 0.1795], ["Ga", 0.0, 0.5, 0.2212], ["Ga", 0.1667, 0.8333, 0.2212], ["Ga", 0.0, 0.0, 0.2212], ["Ga", 0.1667, 0.3333, 0.2212], ["Ga", 0.3333, 0.6667, 0.2212], ["Ga", 0.3333, 0.1667, 0.2212], ["Ga", 0.5, 0.5, 0.2212], ["Ga", 0.6667, 0.8333, 0.2212], ["Ga", 0.5, 0.0, 0.2212], ["Ga", 0.6667, 0.3333, 0.2212], ["Ga", 0.8333, 0.6667, 0.2212], ["Ga", 0.8333, 0.1667, 0.2212], ["N", 0.1667, 0.6667, 0.2348], ["N", 0.3333, 1.0, 0.2348], ["N", 0.1667, 0.1667, 0.2348], ["N", 0.3333, 0.5, 0.2348], ["N", 0.5, 0.8333, 0.2348], ["N", 0.5, 0.3333, 0.2348], ["N", 0.6667, 0.6667, 0.2348], ["N", 0.8333, 1.0, 0.2348], ["N", 0.6667, 0.1667, 0.2348], ["N", 0.8333, 0.5, 0.2348], ["N", 0.0, 0.8333, 0.2348], ["N", 1.0, 0.3333, 0.2348], ["H", 0.3333, 1.0, 0.2565], ["H", 0.1667, 0.1667, 0.2565], ["H", 0.3333, 0.5, 0.2565], ["H", 0.5, 0.8333, 0.2565], ["H", 0.6667, 0.6667, 0.2565], ["H", 0.6667, 0.1667, 0.2565], ["H", 0.8333, 0.5, 0.2565], ["H", 0.0, 0.8333, 0.2565], ["H", 1.0, 0.3333, 0.2565], ["O", 0.0608, 0.0584, 0.7628], ["O", 0.8447, 0.6742, 0.9606], ["O", 0.1661, 0.8822, 0.6868], ["O", 0.3311, 0.687, 0.637], ["Sn", 0.3402, 0.3681, 0.8218], ["O", 0.4527, 0.7137, 0.907], ["Sn", 0.0016, 0.7335, 0.8109], ["Sn", 0.6722, 0.6537, 0.6565], ["O", 0.9123, 0.412, 0.735], ["O", 0.1364, 0.3209, 0.9615], ["O", 0.5035, 0.5551, 0.8027], ["O", 0.9781, 0.4755, 0.6351], ["O", 0.7177, 0.8585, 0.8153], ["O", 0.1111, 0.5749, 0.9054], ["Sn", 0.5247, 0.1803, 0.6574], ["O", 0.0828, 0.7184, 0.8481], ["Sn", 0.9915, 0.7524, 0.6652], ["Sn", 0.9445, 0.3205, 0.66], ["O", 0.1362, 0.3883, 0.7411], ["O", 0.2048, 0.1968, 0.8507], ["O", 0.508, 0.1552, 0.9143], ["O", 0.8546, 0.8162, 0.6795], ["O", 0.1743, 0.6944, 0.7438], ["La", 0.2852, 0.5649, 0.874], ["Sn", 0.1802, 0.2033, 0.936], ["O", 0.4686, 0.2931, 0.8108], ["O", 0.6811, 0.2311, 0.7981], ["Sn", 0.4976, 0.729, 0.8099], ["La", 0.0953, 0.4616, 0.7889], ["Sn", 0.9177, 0.9725, 0.7932], ["O", 0.2171, 0.3173, 0.7878], ["O", 0.4514, 0.0281, 0.6886], ["O", 0.8302, 0.1435, 0.6358], ["Sn", 0.5177, 0.4928, 0.7162], ["O", 0.1825, 0.357, 0.6382], ["O", 0.521, 0.4921, 0.9639], ["Sn", 0.1042, 0.5346, 0.7182], ["O", 0.7282, 0.8913, 0.8761], ["O", 0.1502, 0.8013, 0.6359], ["La", 0.5357, 0.941, 0.8838], ["Sn", 0.0428, 0.2299, 0.8572], ["O", 0.8285, 0.2196, 0.964], ["O", 0.5172, 0.6482, 0.7371], ["O", 0.4175, 0.3256, 0.7436], ["O", 0.498, 0.0245, 0.962], ["O", 0.9233, 0.1324, 0.8222], ["O", 0.2053, 0.1168, 0.7178], ["O", 0.6966, 0.9529, 0.6941], ["La", 0.889, 0.5177, 0.8707], ["O", 0.3349, 0.6524, 0.9601], ["O", 0.6429, 0.7906, 0.9572], ["O", 0.3472, 0.1544, 0.6361], ["O", 0.7274, 0.0792, 0.9153], ["Sn", 0.8037, 0.8007, 0.8526], ["O", 0.4358, 0.7521, 0.8476], ["La", 0.4565, 0.3239, 0.8872], ["O", 0.6586, 0.3634, 0.8586], ["Sn", 0.7731, 0.4403, 0.7106], ["Sn", 0.5585, 0.2001, 0.8331], ["O", 0.1965, 0.8501, 0.9621], ["O", 0.4758, 0.9902, 0.6363], ["O", 0.9903, 0.917, 0.8289], ["Sn", 0.3483, 0.8449, 0.7688], ["O", 0.6661, 0.327, 0.6347], ["O", 0.1782, 0.842, 0.7882], ["O", 0.9267, 0.534, 0.7989], ["Sn", 0.3175, 0.8535, 0.6639], ["O", 0.8094, 0.0557, 0.772], ["O", 0.3162, 0.1665, 0.9623], ["O", 0.7785, 0.2922, 0.684], ["O", 0.6402, 0.3256, 0.9651], ["O", 0.0139, 0.0283, 0.9569], ["O", 0.3283, 0.7189, 0.6922], ["O", 0.9214, 0.8088, 0.8867], ["O", 0.6273, 0.2462, 0.7305], ["O", 0.3265, 0.0004, 0.7497], ["O", 0.4915, 0.5225, 0.6355], ["O", 0.664, 0.5163, 0.6858], ["Sn", 0.2067, 0.2525, 0.7484], ["O", 0.7982, 0.6384, 0.833], ["La", 0.6804, 0.4826, 0.789], ["O", 0.2937, 0.8628, 0.911], ["O", 0.6175, 0.556, 0.9122], ["La", 0.9838, 0.3441, 0.9258], ["La", 0.0823, 0.8696, 0.7404], ["O", 0.7869, 0.4019, 0.9184], ["Sn", 0.3236, 0.5366, 0.6623], ["O", 0.036, 0.536, 0.9608], ["La", 0.761, 0.1384, 0.7281], ["Sn", 0.5217, 0.7913, 0.7112], ["Sn", 0.7164, 0.0708, 0.8078], ["La", 0.1657, 0.9487, 0.868], ["O", 0.1205, 0.4683, 0.6807], ["O", 0.3312, 0.414, 0.6933], ["O", 0.5147, 0.915, 0.7402], ["Sn", 0.4767, 0.6043, 0.9367], ["O", 0.4254, 0.4687, 0.8581], ["O", 0.9629, 0.1682, 0.684], ["O", 0.9744, 0.3531, 0.872], ["O", 0.9607, 0.6103, 0.6963], ["O", 0.6554, 0.0913, 0.846], ["O", 0.3993, 0.0775, 0.8577], ["Sn", 0.1973, 0.6943, 0.939], ["La", 0.8276, 0.9152, 0.9223], ["Sn", 0.4224, 0.1513, 0.7223], ["O", 0.5274, 0.6655, 0.6802], ["O", 0.4559, 0.2647, 0.6871], ["Sn", 0.7064, 0.502, 0.9425], ["O", 0.0076, 0.0108, 0.6382], ["O", 0.0333, 0.1686, 0.9022], ["Sn", 0.8378, 0.9878, 0.6618], ["O", 0.1755, 0.4153, 0.833], ["O", 0.697, 0.5219, 0.7394], ["O", 0.3184, 0.4043, 0.9173], ["O", 0.9025, 0.7864, 0.7786], ["O", 0.3173, 0.6633, 0.7874], ["La", 0.205, 0.1825, 0.6697], ["O", 0.6977, 0.8314, 0.6356], ["Sn", 0.3374, 0.0242, 0.938], ["O", 0.836, 0.6567, 0.6354], ["O", 0.5157, 0.9185, 0.7973], ["O", 0.2379, 0.0929, 0.9105], ["Sn", 0.6641, 0.1848, 0.9399]]}, "definitions": "The barrier for holes is the channel's valence edge less the insulator's, and that for electrons is the insulator's conduction edge less the channel's. By our own rule, the glass's valence edge passes over one filled level for every 20 anions, which in oxides usually puts it 0.2 to 0.7 eV under the highest, and with nitrogen can put it further. Its conduction edge passes over up to as many empty levels that are spread over fewer than ten atoms.", "run_times": ["r²SCAN and HSE06 on the channel's crystal (4 atoms): 11 s on 16 vCPUs (Intel Xeon).", "melt, quench and vibrations of the glass with PET-MAD, 6 runs (114 atoms): 973 to 2,774 s each on 4 vCPUs (AMD EPYC, Intel Xeon).", "r²SCAN relaxation of the glass in the DFT code, 6 runs (114 atoms): 178 to 932 s each on 16 vCPUs (AMD EPYC, Intel Xeon).", "levels of the glass in the DFT code, once with HSE06 and twice with dielectric-dependent PBE0, 6 runs (114 atoms): 423 to 770 s each on 16 vCPUs (AMD EPYC, Intel Xeon).", "melt and quench of the insulator on the channel with PET-MAD, 10 runs (291 atoms): 539 to 1,801 s each on 16 vCPUs (AMD EPYC, Intel Xeon).", "r²SCAN relaxation of the stack in the DFT code, 10 runs (381 atoms): 445 to 989 s each on 16 vCPUs (Intel Xeon)."]}